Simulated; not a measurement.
{"step": "NH3* → NH2* + H*", "covered_by": "Br*, 7 in the cell, or 6.2 a nm²", "face": "Mo(110)", "about": "Part of a network of reactions for the thermal atomic layer deposition of Mo on itself. The slab was cut from the crystal at rev-vdW-DF2's lattice (a = 3.149 Å), and is 6.7 Å thick, with its lowest 50% of atoms held. In rev-vdW-DF2's tests of this slab with Cl, CO and an adatom, a finer k-mesh than the energies' moved an energy of adsorption by up to 0.03 eV (1.5%), a wider cell (where the site was the same) by 0.02 eV (0.8%), and more held layers by 0.02 eV (0.9%), where the percentages are of those energies' mean size. ", "method": "Plane-wave PAW DFT in our DFT code. rev-vdW-DF2 made the structures and vibrations, from starts that learned potentials proposed, and r²SCAN+rVV10, optB88-vdW and RPBE are single points on those structures. optB88-vdW is close kin to rev-vdW-DF2, so their agreement shows little. RPBE has no dispersion, so it binds large fragments too weakly, to the slab and to each other. A star marks what is adsorbed. Energies are electronic, with no zero-point energy unless they say so. PET-MAD ran with D3 dispersion. The slab is Mo64, with its lowest 32 atoms held, in a cell of 1.12 nm² by 22.5 Å, with a dipole correction. Its k-mesh is 2×2 shifted for structures and 3×3 for energies, which are extrapolated from a Gaussian smearing of 0.2 eV. Each energy had a search for lower electronic states. rev-vdW-DF2's also tested for a magnet, and the other methods have spin only where it found one. In a bond or a structure the slab's atoms are marked (s) and the layer's (l), and z is from the slab's highest atom under the layer alone. Atoms count as bonded within 1.22 times the sum of their covalent radii plus 0.1 Å, and hollows of different stacking aren't told apart. Wavenumbers are with the slab held still, so by the reduced mass the stretch of a bond to one of its atoms is too low, by up to about half where that atom is much the lighter. The layer is held still too, so the stretch of a heavy atom's bond to one of its light atoms can be several times too low. The layer's copies are spectators, and whatever the equation names is added to them. Every structure has that same count, which stay whole on the slab but are arranged anew, and its energy is taken against the layer alone, as its own search arranged it, which needn't be the lowest way. What is added can squeeze the spectators into the rest of a small cell, which can cost more than on a wide face at this coverage. Only a metal atom that is added, bare or in a complex, may bond to spectators, and not if one of its ligands is their like. Any other bond to one counts as another species, and so as another step. Whether such a layer would form, or last at a process's temperature, isn't tested here. Each reactant and product is at its lowest found, in a cell of its own with the whole layer.", "the_layer_alone_in_rev-vdW-DF2": {"copies_by_their_bonds": {"Br to 3 Mo": 6, "Br to 4 Mo": 1}}, "search": "The learned potential PET-MAD began 18 scans and 40 guesses with the bonds half made, tried tops in 112 further arrangements of the spectators, and refined the lowest. DFT tried 3 of its lowest paths, and a lower one may exist. Moves between sites, of the spectators too, are taken to be faster than the step.", "known_errors": ["Against 15 barriers of small molecules on Ru, Rh, Ir and NiAl, derived from measurements (three are those of functionals that match molecular beams, one of them RPBE), the mean absolute error was 0.41 eV (46% of the mean size) in rev-vdW-DF2, 0.50 (55%) in r²SCAN+rVV10, 0.35 (39%) in optB88-vdW and 0.16 (18%) in RPBE. On average rev-vdW-DF2 put the 7 from the gas 0.56 eV (77%) too low, the 5 splittings on the surface 0.29 eV (31%) too low and the 3 recombinations 0.28 eV (22%) too high. In rev-vdW-DF2, 29 differences between them of over 0.2 eV (0.87 on average) were 58% off, and 86% had the right sign. So rev-vdW-DF2 missed our pass mark (0.2 eV and 25%, with differences under 50% off and 85% right in sign). RPBE met it. Trends between faces are barely tested. No measured case had a halogen, a precursor or a large ligand, or was on Mo or a silicide.", "That check is of clean faces. Among spectators only two values were checked, water's binding among O on Ru and CO's barrier to burning among O on Rh (with 0.44 of a layer, against the measured 0.5), and the mean absolute error was 0.18 eV (20% of the mean size) in rev-vdW-DF2, 0.33 (37%) in r²SCAN+rVV10, 0.18 (21%) in optB88-vdW and 0.27 (30%) in RPBE. These are too few for a pass.", "A lower arrangement may exist. A fragment that is no step's reactant has seldom had such a start.", "Of 161 random states and tops on covered faces, a search twice as long from another seed found one lower by over 0.1 eV for 29 (18%), by 1.12 eV at most, and only a higher one for 25. It found one for 1 of the 2 that had none.", "In 14 random cases with no spin in the narrower cells, VASP's r²SCAN+rVV10 gave the saddles' heights over their two ends within 0.008 eV of this program's on average (1.0% of their mean size), and 0.04 eV at worst."], "outcome": "The top is a saddle that was converged on DFT's forces, with a negative curvature along its mode. DFT relaxations from its two sides gave the structures before and after it. Those could stop at 0.05 eV/Å, so either may be a shelf and no true minimum.", "top_above_the_reactants_eV": {"covered": {"rev-vdW-DF2": 1.01, "r²SCAN+rVV10": 1.05, "optB88-vdW": 1.08, "RPBE": 1.13, "range": "0.12 eV, 11% of their mean size (0.07 eV without RPBE)"}, "clean": {"rev-vdW-DF2": 0.76, "r²SCAN+rVV10": 0.78, "optB88-vdW": 0.82, "RPBE": 0.92}}, "top_above_the_free_molecule_eV": {"covered": {"rev-vdW-DF2": -0.11, "r²SCAN+rVV10": -0.16, "optB88-vdW": -0.08, "RPBE": 0.6, "range": "0.76 eV, 320% of their mean size (0.08 eV without RPBE)", "signs": "differ, but only by RPBE's"}, "clean": {"rev-vdW-DF2": -0.35, "r²SCAN+rVV10": -0.44, "optB88-vdW": -0.3, "RPBE": 0.26}}, "top_above_the_products_eV": {"covered": {"rev-vdW-DF2": 1.61, "r²SCAN+rVV10": 1.72, "optB88-vdW": 1.64, "RPBE": 1.57, "range": "0.15 eV, 9% of their mean size (0.11 eV without RPBE)"}, "clean": {"rev-vdW-DF2": 1.59, "r²SCAN+rVV10": 1.68, "optB88-vdW": 1.64, "RPBE": 1.57}}, "reaction_energy_eV": {"covered": {"rev-vdW-DF2": -0.6, "r²SCAN+rVV10": -0.67, "optB88-vdW": -0.55, "RPBE": -0.43, "range": "0.24 eV, 43% of their mean size (0.12 eV without RPBE)", "signs": "agree"}, "clean": {"rev-vdW-DF2": -0.83, "r²SCAN+rVV10": -0.9, "optB88-vdW": -0.82, "RPBE": -0.65}}, "rise_of_the_top_from_the_clean_face_eV": {"rev-vdW-DF2": 0.24, "r²SCAN+rVV10": 0.27, "optB88-vdW": 0.22, "RPBE": 0.35, "range": "0.13 eV, 48% of their mean size (0.05 eV without RPBE)", "signs": "agree"}, "rates": {"about": "By transition-state theory, at kT/h over the highest in free energy of the top and the two sides, with no tunnelling, diffusion or count of equivalent paths. Where two fragments meet, a constant is per site, and is to be multiplied by both coverages. The adsorbate's atoms vibrate harmonically on a rigid slab, with imaginary modes and those under 50 cm⁻¹ raised to that, which understates the entropy of what is loosely bound. They leave out the layer's own vibrations and the entropy of its arrangements.", "°C": [200, 300, 400], "forward": {"rev-vdW-DF2_zero_point_change_to_the_top_eV": -0.19, "rev-vdW-DF2_prefactor_over_the_top_at_300_°C_per_s": "2.5e+12", "log10_rate_constant_per_s": {"rev-vdW-DF2": [3.6, 5.2, 6.3], "r²SCAN+rVV10": [3.2, 4.8, 6.0], "optB88-vdW": [2.8, 4.5, 5.7], "RPBE": [2.3, 4.1, 5.3], "range": [1.3, 1.1, 1.0], "range_without_RPBE": [0.8, 0.7, 0.6]}}, "backward": {"rev-vdW-DF2_zero_point_change_to_the_top_eV": -0.06, "rev-vdW-DF2_prefactor_over_the_top_at_300_°C_per_s": "1.8e+13", "log10_rate_constant_per_s": {"rev-vdW-DF2": [-3.3, -0.4, 1.7], "r²SCAN+rVV10": [-4.6, -1.4, 0.8], "optB88-vdW": [-3.7, -0.6, 1.5], "RPBE": [-2.9, 0.0, 2.0], "range": [1.7, 1.4, 1.2], "range_without_RPBE": [1.3, 1.0, 0.9]}}, "from_the_gas": {"about": "Of an ideal gas that is trapped at every collision, and then either leaves or takes this step, on 15 sites a nm². It assumes a free way to where the path begins, which may be a ready hole in the layer, so the real chance may be orders of magnitude lower.", "collisions_per_site_and_s_at_10_Pa": [20000.0, 18000.0, 16000.0], "log10_chance_per_collision_if_the_way_in_is_free": {"rev-vdW-DF2": [-1.3, -1.6, -1.8], "r²SCAN+rVV10": [-0.8, -1.2, -1.4], "optB88-vdW": [-1.7, -1.9, -2.0], "RPBE": [-8.9, -7.9, -7.1], "range": [8.1, 6.7, 5.7], "range_without_RPBE": [0.9, 0.7, 0.6]}}}, "in_rev-vdW-DF2": {"apart": {"NH3*": "N to 1 Mo", "H*": "H to 3 Mo", "NH2*": "N to 2 Mo"}, "along_the_path": {"before": {"eV_against_the_top_on_the_structures_mesh": -1.0, "parting_N1–H4_Å": 1.02, "bonded": "N to 1 Mo"}, "top": {"eV_against_the_top_on_the_structures_mesh": 0.0, "parting_N1–H4_Å": 1.35, "bonded": "N to 2 Mo; H to 1 Mo"}, "after": {"eV_against_the_top_on_the_structures_mesh": -1.46, "parting_N1–H4_Å": 2.34, "bonded": "N to 2 Mo; H to 3 Mo"}}, "at_the_top": {"bonds_to_the_slab_Å": {"N1–Mo(s)": [2.21, 2.46], "H4–Mo(s)": [1.93]}, "own_bonds_Å": {"N1–H2": 1.03, "N1–H3": 1.03, "N1–H4": 1.35}, "bader_charge_e": -0.31, "bader_charges_e": {"N1": -1.11, "H2": 0.38, "H3": 0.38, "H4": 0.05}, "work_function_eV": {"the_layer_alone": 4.38, "with_it": 4.19}, "wavenumbers_cm-1": "1348i 182 222 409 509 574 787 990 1418 1546 3286 3366", "to_the_nearest_spectators_Å": ["H3–Br(l) 2.90", "H2–Br(l) 3.17", "H4–Br(l) 3.46"], "structure_Å": "N1 0.00 0.00 1.75; H2 -0.56 -0.65 2.32; H3 0.66 0.47 2.38; H4 -1.11 0.68 1.37; Mo(s) 0.71 -0.89 -0.15; Mo(s) -0.23 1.65 -0.06; Br(l) 3.51 0.95 2.07; Br(l) -3.57 -1.60 2.02; Br(l) -4.02 2.43 2.03"}}, "doubts": ["The barrier to getting through the layer from the gas has no estimate here, and may be what limits this step."], "run_times": ["a search for a fragment's layers with the learned potential PET-MAD (78 atoms): 1,186 s on 16 vCPUs (AMD EPYC).", "anneals by molecular dynamics, and relaxations with a learned potential, and not DFT (71 atoms): 87 s on one shared H100.", "relaxations with a learned potential, and not DFT (71 atoms): 1 s on one shared H100.", "rev-vdW-DF2 relaxation of a slab in our DFT code, 5 runs (71 atoms): 37 to 106 s each on 16 vCPUs (AMD EPYC, Intel Xeon).", "rev-vdW-DF2 single point on a slab in our DFT code, with a search for lower electronic states, 3 runs (71 to 75 atoms): 21 to 358 s each on 16 vCPUs (AMD EPYC, Intel Xeon).", "a search for a fragment's poses with the learned potential PET-MAD (68 atoms): 48 s on 16 vCPUs (AMD EPYC).", "a search for a step's saddles with the learned potential PET-MAD, 2 runs (68 to 75 atoms): 505 to 1,100 s each on 16 vCPUs (AMD EPYC, Intel Xeon).", "a search for a fragment's poses among spectators with the learned potential PET-MAD (75 atoms): 145 s on 16 vCPUs (Intel Xeon).", "rev-vdW-DF2 search for a saddle and its ends in our DFT code, with the learned potential PET-MAD choosing the steps (75 atoms): 828 s on 16 vCPUs (AMD EPYC).", "r²SCAN+rVV10 single point on a slab in our DFT code, with a search for lower electronic states, 2 runs (71 to 75 atoms): 131 to 138 s each on 16 vCPUs (AMD EPYC).", "optB88-vdW single point on a slab in our DFT code, with a search for lower electronic states, 2 runs (71 to 75 atoms): 43 to 53 s each on 16 vCPUs (AMD EPYC).", "RPBE single point on a slab in our DFT code, with a search for lower electronic states, 2 runs (71 to 75 atoms): 32 to 87 s each on 16 vCPUs (AMD EPYC, Intel Xeon).", "rev-vdW-DF2 force constants of an adsorbate by finite differences in our DFT code (75 atoms): 422 s on 16 vCPUs (Intel Xeon)."]}